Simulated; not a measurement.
{"step": "WH2(cyclo[CCHCHCHCH])(Cp)* → WH2(Cp)* + cyclo[CCHCHCHCH]*", "abbreviations": {"Cp": "cyclopentadienyl, C5H5"}, "face": "W(110)", "about": "Part of a network of reactions for the thermal atomic layer deposition of W on itself. The slab was cut from the crystal at rev-vdW-DF2's lattice (a = 3.172 Å), and is 6.7 Å thick, with its lowest 50% of atoms held. In rev-vdW-DF2's tests of this slab with Cl, CO and an adatom, a finer k-mesh than the energies' moved an energy of adsorption by up to 0.04 eV (2.1%), a wider cell (where the site was the same) by 0.010 eV (0.5%), and more held layers by 0.02 eV (0.8%), where the percentages are of those energies' mean size.", "method": "Plane-wave PAW DFT in our DFT code. rev-vdW-DF2 made the structures and vibrations, from starts that learned potentials proposed, and r²SCAN+rVV10, optB88-vdW and RPBE are single points on those structures. optB88-vdW is close kin to rev-vdW-DF2, so their agreement shows little, and RPBE has no dispersion, so it binds large fragments too weakly. A star marks what is adsorbed. Each fragment is alone in its cell on a clean face, where a film that grows is crowded and rough. Energies are electronic, with no zero-point energy unless they say so. The slab is W100, with its lowest 50 atoms held, in a cell of 1.78 nm² by 25 Å, with a dipole correction. Its k-mesh is 2×2 shifted for structures and 3×3 shifted for energies, which are extrapolated from a Gaussian smearing of 0.2 eV. Each energy had a search for lower electronic states. rev-vdW-DF2's also tested for a magnet, and the other methods have spin only where it found one. Wavenumbers are with the slab held still, so by the reduced mass the stretch of a bond to one of its atoms is too low, by up to about half where that atom is much the lighter. Reactants and products are each at their lowest found, and apart, from runs that aren't among those timed here. Atoms count as bonded within 1.22 times the sum of their covalent radii plus 0.1 Å, and hollows of different stacking aren't told apart.", "search": "The learned potential PET-MAD began 32 scans, and refined the lowest, which it also tried at 24 other places. Another learned potential climbed from 32 copies of the lowest tops. DFT tried 4 of the lowest paths, and a lower one may exist. Moves between sites and conformers are taken to be faster than the step. One calculator jumped between all these structures, which is the likely cause of any warning on its trajectory's energy.", "known_errors": ["Against 15 barriers of small molecules on Ru, Rh, Ir and NiAl, derived from measurements (three are those of functionals that match molecular beams, one of them RPBE), the mean absolute error was 0.41 eV (46% of the mean size) in rev-vdW-DF2, 0.50 (55%) in r²SCAN+rVV10, 0.35 (39%) in optB88-vdW and 0.16 (18%) in RPBE. On average rev-vdW-DF2 put the 7 from the gas 0.56 eV (77%) too low, the 5 splittings on the surface 0.29 eV (31%) too low and the 3 recombinations 0.28 eV (22%) too high. In rev-vdW-DF2, 29 differences between them of over 0.2 eV (0.87 on average) were 58% off, and 86% had the right sign. So rev-vdW-DF2 missed our pass mark (0.2 eV and 25%, with differences under 50% off and 85% right in sign). RPBE met it. Trends between faces are barely tested. No measured case had a halogen, a precursor or a large ligand, or was on Mo or a silicide.", "In all 26 whole reactions that were checked against tabulated enthalpies (of metal halides, carbonyls and RuO₄), all four methods put the way from the gaseous precursor to the film too far uphill, by a mean 1.6 to 1.9 eV a molecule (47% to 57% of the mean size). Their spread doesn't show this error, and how it's shared among the steps is unknown.", "A random 162 steps were searched again on PET-MAD alone, about three times as hard and from another seed. In rev-vdW-DF2 its top was over 0.1 eV lower (about 14% of a typical barrier) in 24, and that much higher in 11. Only 10 of the lower ones were converged saddles that lead to the products, and those were at most 0.5 eV lower.", "As a test of the program alone, VASP made r²SCAN+rVV10 single points on the same structures for 1099 steps of smaller fragments without spin. Its barriers differed from our DFT code's by a mean 0.004 eV (0.6% of their mean size), and by at most 0.03."], "outcome": "The top is a saddle that was converged on DFT's forces, with a negative curvature along its mode. DFT relaxations from its two sides gave the structures before and after it. Those could stop at 0.05 eV/Å, so either may be a shelf and no true minimum.", "top_above_the_reactants_eV": {"rev-vdW-DF2": 1.14, "r²SCAN+rVV10": 1.18, "optB88-vdW": 1.13, "RPBE": 0.99, "range": "0.19 eV, 17% of their mean size (0.05 eV without RPBE)"}, "reaction_energy_eV": {"rev-vdW-DF2": 0.23, "r²SCAN+rVV10": -0.03, "optB88-vdW": 0.25, "RPBE": -0.06, "range": "0.31 eV, 218% of their mean size (0.28 eV without RPBE)", "signs": "differ, but only by RPBE's"}, "rates": {"about": "By transition-state theory, at kT/h over the highest in free energy of the top and the two sides, with no tunnelling, diffusion or count of equivalent paths. Where two fragments meet, a constant is per site, and is to be multiplied by both coverages. The adsorbate's atoms vibrate harmonically on a rigid slab, with imaginary modes and those under 50 cm⁻¹ raised to that, which understates the entropy of what is loosely bound.", "°C": [200, 300, 400], "forward": {"rev-vdW-DF2_zero_point_change_to_the_top_eV": -0.09, "rev-vdW-DF2_prefactor_over_the_top_at_300_°C_per_s": "1.5e+13", "log10_rate_constant_per_s": {"rev-vdW-DF2": [1.9, 3.9, 5.4], "r²SCAN+rVV10": [1.4, 3.5, 5.0], "optB88-vdW": [1.9, 4.0, 5.4], "RPBE": [3.5, 5.3, 6.5], "range": [2.1, 1.8, 1.5], "range_without_RPBE": [0.5, 0.5, 0.4]}}, "backward": {"rev-vdW-DF2_zero_point_change_to_the_top_eV": -0.07, "rev-vdW-DF2_prefactor_over_the_top_at_300_°C_per_s": "4.6e+12", "log10_rate_constant_per_s": {"rev-vdW-DF2": [3.7, 5.3, 6.4], "r²SCAN+rVV10": [0.5, 2.6, 4.2], "optB88-vdW": [4.0, 5.6, 6.7], "RPBE": [2.2, 4.0, 5.4], "range": [3.5, 3.0, 2.5], "range_without_RPBE": [3.5, 3.0, 2.5]}}}, "in_rev-vdW-DF2": {"apart": {"WH2(cyclo[CCHCHCHCH])(Cp)*": "W to 4 W; C to 1 W (×3); C to 2 W (×2); H to 1 W (×2)", "WH2(Cp)*": "W to 4 W; H to 1 W (×2)", "cyclo[CCHCHCHCH]*": "C to 2 W (×3); C to 1 W (×2)"}, "along_the_path": {"before": {"eV_against_the_top_on_the_structures_mesh": -1.1, "parting_W1–C12_Å": 2.15, "bonded": "W to 4 W; C to 1 W (×3); C to 2 W (×2); H to 1 W (×2)"}, "top": {"eV_against_the_top_on_the_structures_mesh": 0.0, "parting_W1–C12_Å": 3.15, "bonded": "W to 4 W; C to 2 W (×3); C to 1 W (×2); H to 1 W (×2)"}, "after": {"eV_against_the_top_on_the_structures_mesh": -0.4, "parting_W1–C12_Å": 4.02, "bonded": "W to 4 W; C to 3 W; C to 1 W (×2); C to 2 W (×2); H to 1 W (×2)"}}, "at_the_top": {"bonds_to_the_slab_Å": {"W1–W(s)": [2.65, 2.66, 2.98, 3.06], "C12–W(s)": [2.14, 2.67], "C13–W(s)": [2.19], "C15–W(s)": [2.53, 2.53], "C17–W(s)": [2.54, 2.54], "C19–W(s)": [2.19], "H21–W(s)": [1.91], "H22–W(s)": [1.91]}, "own_bonds_Å": {"W1–C2": 2.33, "W1–C4": 2.34, "C2–C4": 1.43, "W1–C6": 2.33, "C4–C6": 1.43, "W1–C8": 2.35, "C6–C8": 1.43, "W1–C10": 2.33, "C2–C10": 1.43, "C8–C10": 1.43, "C12–C13": 1.49, "C13–C15": 1.47, "C15–C17": 1.48, "C12–C19": 1.48, "C17–C19": 1.47, "W1–H21": 1.84, "W1–H22": 1.84}, "bader_charge_e": -1.45, "bader_charges_e": {"W1": 0.84, "C2": -0.14, "C4": -0.13, "C6": -0.16, "C8": -0.13, "C10": -0.14, "C12": -0.45, "C13": -0.25, "C15": -0.24, "C17": -0.23, "C19": -0.25}, "work_function_eV": {"clean": 5.04, "with_it": 4.13}, "d_band_centre_of_the_bonded_atoms_when_clean_eV": 0.01, "largest_move_of_a_slab_atom_Å": 0.14, "wavenumbers_cm-1": "80i 45 59 60 97 106 114 132 168 204 262 298 326 335 348 458 504 575 578 582 591 634 671 727 751 782 796 810 811 818 825 856 865 887 891 928 955 980 993 1001 1040 1046 1059 1098 1154 1175 1189 1229 1235 1260 1265 1338 1345 1350 1377 1397 1404 3048 3071 3077 3083 3090 3137 3144 3149 3156", "structure_Å": "W1 0.00 0.00 2.14; C2 -0.57 -0.55 4.33; H3 -0.34 -1.53 4.73; C4 -1.78 -0.18 3.65; H5 -2.62 -0.83 3.44; C6 -1.66 1.19 3.26; H7 -2.44 1.78 2.77; C8 -0.41 1.68 3.73; H9 -0.02 2.68 3.57; C10 0.28 0.60 4.38; H11 1.27 0.64 4.82; C12 2.57 -1.79 1.83; C13 2.54 -3.24 2.17; H14 1.75 -3.71 2.76; C15 3.94 -3.68 2.23; H16 4.25 -4.59 2.74; C17 4.80 -2.47 2.23; H18 5.76 -2.47 2.74; C19 3.93 -1.29 2.18; H20 4.12 -0.38 2.76; H21 1.49 1.04 1.83; H22 -0.42 -1.76 1.81; W(s) -1.86 1.33 0.11; W(s) -1.05 -1.28 0.07; W(s) 0.87 1.43 0.07; W(s) 1.69 -1.18 -0.02; W(s) 4.48 -1.19 0.07; W(s) 2.63 -3.82 0.07; W(s) 5.36 -3.78 0.13"}}, "notes": ["Whatever has over nine atoms other than H is in a wider cell than the rest. Each energy is taken against its own cell's clean slab."], "doubts": ["Some of these results are doubtful; see the notes after them."], "notes_on_the_results": {"doubts": ["WH2(cyclo[CCHCHCHCH])(Cp)* has a ring that lies on the slab, and holds its W by only one carbon, so it's well on the way to splitting."]}, "run_times": ["a search for a fragment's poses with the learned potential PET-MAD (122 atoms): 1,747 s on 16 vCPUs (Intel Xeon).", "a search for a step's saddles with the learned potential PET-MAD (122 atoms): 1,791 s on 16 vCPUs (AMD EPYC).", "rev-vdW-DF2 search for a saddle and its ends in our DFT code, with the learned potential PET-MAD choosing the steps, 2 runs (122 atoms): 1,725 to 18,306 s each on 16 vCPUs (AMD EPYC, Intel Xeon).", "rev-vdW-DF2 relaxation of a slab in our DFT code (100 atoms): 89 s on 16 vCPUs (AMD EPYC).", "rev-vdW-DF2 single point on a slab in our DFT code, with a search for lower electronic states, 3 runs (100 to 122 atoms): 66 to 2,869 s each on 16 vCPUs (AMD EPYC, Intel Xeon).", "r²SCAN+rVV10 single point on a slab in our DFT code, with a search for lower electronic states, 2 runs (100 to 122 atoms): 385 to 570 s each on 16 vCPUs (AMD EPYC, Intel Xeon).", "optB88-vdW single point on a slab in our DFT code, with a search for lower electronic states, 2 runs (100 to 122 atoms): 130 to 195 s each on 16 vCPUs (AMD EPYC).", "RPBE single point on a slab in our DFT code, with a search for lower electronic states, 2 runs (100 to 122 atoms): 159 to 323 s each on 16 vCPUs (AMD EPYC, Intel Xeon).", "searches for saddles and their ends with a learned potential, and not DFT (122 atoms): 47 s on one shared H100.", "rev-vdW-DF2 force constants of an adsorbate by finite differences in our DFT code, 4 runs (122 atoms): 1,157 to 5,019 s each on 16 vCPUs (AMD EPYC, Intel Xeon)."]}